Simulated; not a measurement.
{"formula": "HfPd2Au6", "space_group": "C2/m", "property": "plasma frequency and Fermi velocity", "method": {"name": "r²SCAN", "program": "The DFT code and BoltzTraP2 26.3.1", "known_error": "In our tests on 28 metals, its plasma frequencies missed the measured ones by 13% in the median and were mostly too high, most of all in the magnets Fe and FeSn, at 1.7 and 2.6 times the measured."}, "notes": ["BoltzTraP2 interpolated the bands from 1102 irreducible k-points. The sums over the Fermi surface are at 300 K, without spin–orbit coupling. The plasma frequency is Drude's, unscreened. All electrons are taken to have one mean free path λ, which isn't calculated. Correlations that make electrons heavier are left out."], "values": {"plasma_frequency_eV": 4.54, "rms_fermi_velocity_1e5_m_per_s": 6.68, "resistivity_times_mean_free_path_1e-16_ohm_m2": 17.2, "lowest_plasma_frequency_eV": 4.38, "highest_plasma_frequency_eV": 4.83, "resistivity_times_mean_free_path_along_best_axis_1e-16_ohm_m2": 15.5, "resistivity_times_mean_free_path_along_worst_axis_1e-16_ohm_m2": 18.4}, "structure": {"cell": {"a": 12.484, "b": 3.978, "c": 6.557, "beta": 108.73}, "sites": [["Hf", "2a", 0, 0, 0], ["Pd", "4i", 0.4495, 0, 0.6793], ["Au", "4i", 0.1087, 0, 0.6696], ["Au", "4i", 0.2205, 0, 0.3366], ["Au", "4i", 0.3356, 0, 0.992]], "relaxed_in": "r²SCAN", "starting_structure": "a calculated one from the Alexandria database"}, "ground_state": {"method": "r²SCAN", "program": "dft", "energy_above_hull_meV_per_atom": 10, "magnetic_order": "none"}, "notes_on_the_results": {"notes": ["The plasma frequency is 4.83 eV normal to the ab plane, 4.39 along b and 4.38 along a, with a root mean square of 4.54. On their own k-mesh, these sums have 0.30 states per eV and atom at the Fermi level.", "The resistivity times λ is 15.5 × 10⁻¹⁶ Ω m² at 2° from the normal to the ab plane, 18.2 at 2° from a and 18.4 along b, with a harmonic mean of 17.2."]}, "run_times": {"this_property": ["r²SCAN single point with band energies, 5 runs (9 atoms, 288 k-points): from 14 s (bands at 144 k-points) to 33 s (bands at 1,102 k-points) on 16 vCPUs (AMD EPYC), summing to 1.8 min.", "BoltzTraP2, band interpolation and Boltzmann transport, 3 runs (9 atoms, 4 bands): from 7 s (144 irreducible k-points) to 11 s (1,102 irreducible k-points) on 4 vCPUs (AMD EPYC), summing to 25 s.", "Together these used 31 vCPU-minutes."]}}